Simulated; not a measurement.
{"formula": "Si", "crystal": "Si", "space_group": "Fd-3m", "property": "how much a point defect lowers the lattice thermal conductivity", "of": {"defect": "Br on Si's site", "site": "8a (0.125, 0.125, 0.125)", "charge": 2, "unpaired_electrons": 1, "guest's_distance_from_that_site_in_r²SCAN_Å": 0.0, "masses_amu": {"Br": 79.9, "Si": 28.1}, "1e20_per_cm3_as_percent_of_the_atoms": 0.2}, "series": ["Defects on Si's site in Si, at a charge of +2, as scatterers of heat", "Br on Si's site in Si, at each charge, as a scatterer of heat", "Br on Si's site in different crystals, at a charge of +2, as a scatterer of heat"], "method": {"programs": "VASP 6.6.1 for the forces, phono3py 4.13 for three-phonon scattering and the Boltzmann equation, FourPhonon 1.3 for four-phonon scattering, and our own scripts for the sum over the three lowest branches, isotope scattering (by Tamura's formula), relaxations, force constants and T-matrix", "steps": ["The defect's spin and starting structure were taken from a separate search of ours in VASP, among several structures. By that search's energies in r²SCAN, set against HSE06's band edges, this is its stable charge for Fermi levels from 0 to 0.25 eV above the valence-band top, in a gap of 1.14 eV.", "It was relaxed in r²SCAN in supercells of 64 and 216 sites, and from r²SCAN's structure in HSE06 and in PBEsol in 64, each at that method's own lattice constants, in a uniform background charge, with its spin held. Since one k-point can distort a defect in the small supercell, r²SCAN relaxed it there with 4 symmetric ones, and the force that one alone then leaves was taken out of the other two methods' relaxations. Its distances and stretching constants are given for the large supercell in r²SCAN, and for the small one in the other two. ", "In each of those, force constants were calculated for the guest and its first neighbours, and for any far-moved or spin-bearing atoms and their neighbours, by moves of ±0.02 Å, with symmetry used for equivalent atoms. HSE06 and PBEsol take the change from the small supercell to the large one from r²SCAN. Further out, to about 11 Å, the change in the force constants comes from the defect's strain and the pure crystal's third-order constants.", "Each phonon's rate of scattering is the T-matrix's, which holds to all orders for one defect in an endless crystal (after Mingo and others, 2010). It's averaged over the defect's orientations, multiplied by the concentration, and added to the phonon's other rates. A rate that is given for a frequency is a weighted mean over the phonons within about 12% of it, each scaled to it as the fourth power (or within about 20% and as the square, for the pure crystal's). So near a sharp resonance it can be far from the rate at that very frequency. Mass and bonds interfere, so their separate parts don't add up to the whole. A resonance here is a frequency at which one scattering channel's phase shift rises through an odd multiple of π/2, where that channel scatters as strongly as it can. It may be sharp or very broad, and is counted only if the shift goes on by at least 0.1π before it falls back. The shifts are found with the crystal's spectrum smoothed over about 0.2% of its highest frequency, so a resonance that needs a sharper feature of that spectrum, such as a flat band's edge, isn't counted. In 200 tests on coarser grids of frequencies and wavevectors, 96% gave the same result within 3%. In the others the lowest resonance moved by up to 60%, or was found on only one grid.", "The pure crystal was relaxed in each method, at 0 K and with no thermal expansion. HSE06's was relaxed in r²SCAN with the hybrid's change in the forces and stress added, as found in a supercell of 64 atoms.", "Its harmonic force constants come from moving each atom by ±0.02 Å, in r²SCAN in a supercell of 216 atoms. HSE06's and PBEsol's are those, plus the method's own difference from r²SCAN in 64 atoms. Each supercell has one k-point, away from Γ, and a cutoff of 420 eV.", "Its third- and fourth-order constants were fitted to the forces in small, randomly shaken supercells, in r²SCAN and in PBEsol. HSE06 has no fit of its own. It takes r²SCAN's, with the third order multiplied by 1.02, the ratio of the two methods' cubic forces in one shaken supercell.", "The conductivity is the lattice's alone, with three-phonon, four-phonon and natural isotope scattering, and is a mean over directions unless one is named. Relaxation times were summed over a mesh of 29,791 wavevectors, except in the three lowest branches, which our own script summed over 6,000 distinct ones that crowd towards Γ. There the three- and four-phonon rates are interpolated, with the three-phonon ones near Γ calculated on meshes two and four times as fine. For longer waves than were calculated, both are taken to fall as the square of the frequency. What the full solution of the Boltzmann equation adds to the relaxation times' result was taken from a mesh of 9,261 wavevectors, and the tunnelling between branches was added."], "known_error": "This method missed our pass mark against measurements at 300 K. For 11 impurities that give few free carriers, r²SCAN's added thermal resistivity is typically off by a factor of 1.6, either way, where the mark was 1.5. The worst three are off by 2.5 to 3, and the conductivity itself typically by 22%. Of 21 pairs of their samples that differ clearly, 15 are in the right order. A twelfth impurity gave no result. It's much worse for dopants that give free carriers. For five in Si, 3C-SiC and GaN, the measured added resistivity is typically four times r²SCAN's, and can be far more, probably because the carriers' own scattering is left out. So these values aren't those of a crystal with that many free carriers. The change in the force constants is cut off beyond the nearest atoms, in every method alike. Against r²SCAN's own forces for a frozen sound wave, on ten dopants, that put the bonds' part of the scattering off by about 10% in the middle of the acoustic band, and by a typical factor of 1.5 (2.7 at worst) at the lowest frequencies tested, either way. Against published calculations of 12 defects, r²SCAN's added resistivity is within 40% for nine. For three shallow dopants it's about two to four times smaller than theirs, which we haven't explained."}, "results": {"r²SCAN": {"mean_conductivity_at_300_K_without_free_carriers_W_per_m_K": {"pure": 159, "1e17 per cm³": 158, "1e18 per cm³": 150, "1e19 per cm³": 117, "1e20 per cm³": 54.3, "1e21 per cm³": 15.6}, "defects_per_cm3_that_lower_it_by": {"a tenth": 2.2e+18, "half": 4e+19}, "with_1e20_defects_per_cm3": {"fall_at_300_K_percent": 66, "added_thermal_resistivity_at_300_K_m_K_per_kW": 12, "conductivity_at_300_K_with_part_of_the_scattering_W_per_m_K": {"the change of mass alone": 92.8, "the change of the bonds alone": 63.5}, "other_conductivities_W_per_m_K": {"at 200 K": {"pure": 285, "with_defects": 71.6}, "at 400 K": {"pure": 110, "with_defects": 45.0}, "at 600 K": {"pure": 67.1, "with_defects": 33.7}, "with boundaries that limit free paths to 20 nm, at 300 K": {"pure": 17.9, "with_defects": 12.8}, "with boundaries that limit free paths to 100 nm, at 300 K": {"pure": 46.2, "with_defects": 22.8}, "with boundaries that limit free paths to 1000 nm, at 300 K": {"pure": 95.0, "with_defects": 31.8}}, "below_which_half_of_the_heat_is_carried_by_relaxation_times_at_300_K": {"frequency_THz": {"pure": 3.1}, "free_path_nm": {"pure": 370}}, "mean_scattering_rates_of_phonons_at_300_K_per_ns": {"1 THz": {"by_their_mass_alone": 0.099, "in_the_pure_crystal": 0.95}, "1.5 THz": {"by_their_mass_alone": 0.61, "in_the_pure_crystal": 2.5}, "2 THz": {"by_their_mass_alone": 2.7}, "3 THz": {"by_their_mass_alone": 60, "in_the_pure_crystal": 14}, "4 THz": {"in_the_pure_crystal": 41}, "6 THz": {"by_their_mass_alone": 44, "in_the_pure_crystal": 53}}}, "lowest_resonance": {"frequency_THz": 1.9}, "the_guest's_neighbours": [{"to": "4 Si", "distance_Å": 2.72, "stretching_constant_eV_per_Å2": -0.5}], "Si's_neighbours_in_the_pure_crystal": [{"to": "4 Si", "distance_Å": 2.36, "stretching_constant_eV_per_Å2": 7.8}], "principal_stiffnesses_against_moving_that_atom_alone_eV_per_Å2": {"Br": [1.7, 1.7, 1.7], "Si in the pure crystal": [13.8, 13.8, 13.8]}}, "HSE06": {"mean_conductivity_at_300_K_without_free_carriers_W_per_m_K": {"pure": 167, "1e17 per cm³": 166, "1e18 per cm³": 157, "1e19 per cm³": 120, "1e20 per cm³": 55.7, "1e21 per cm³": 15.9}, "defects_per_cm3_that_lower_it_by": {"a tenth": 1.9e+18, "half": 3.7e+19}, "with_1e20_defects_per_cm3": {"fall_at_300_K_percent": 67, "added_thermal_resistivity_at_300_K_m_K_per_kW": 12, "conductivity_at_300_K_with_part_of_the_scattering_W_per_m_K": {"the change of mass alone": 97.5, "the change of the bonds alone": 65.1}, "other_conductivities_W_per_m_K": {"at 200 K": {"pure": 302, "with_defects": 73.5}, "at 400 K": {"pure": 116, "with_defects": 46.3}, "at 600 K": {"pure": 70.9, "with_defects": 34.8}, "with boundaries that limit free paths to 20 nm, at 300 K": {"pure": 18.1, "with_defects": 12.9}, "with boundaries that limit free paths to 100 nm, at 300 K": {"pure": 46.6, "with_defects": 22.8}, "with boundaries that limit free paths to 1000 nm, at 300 K": {"pure": 97.0, "with_defects": 31.8}}, "below_which_half_of_the_heat_is_carried_by_relaxation_times_at_300_K": {"frequency_THz": {"pure": 3.0}, "free_path_nm": {"pure": 440}}, "mean_scattering_rates_of_phonons_at_300_K_per_ns": {"1 THz": {"by_their_mass_alone": 0.097, "in_the_pure_crystal": 0.88}, "1.5 THz": {"by_their_mass_alone": 0.6, "in_the_pure_crystal": 2.3}, "2 THz": {"by_their_mass_alone": 2.6, "in_the_pure_crystal": 5.0}, "3 THz": {"by_their_mass_alone": 61, "in_the_pure_crystal": 13}, "4 THz": {"by_their_mass_alone": 88, "in_the_pure_crystal": 39}, "6 THz": {"by_their_mass_alone": 43, "in_the_pure_crystal": 56}}}, "lowest_resonance": {"frequency_THz": 2.0}, "the_guest's_neighbours": [{"to": "4 Si", "distance_Å": 2.69, "stretching_constant_eV_per_Å2": -0.4}], "Si's_neighbours_in_the_pure_crystal": [{"to": "4 Si", "distance_Å": 2.35, "stretching_constant_eV_per_Å2": 8.1}], "principal_stiffnesses_against_moving_that_atom_alone_eV_per_Å2": {"Br": [1.8, 1.8, 1.8], "Si in the pure crystal": [14.3, 14.3, 14.3]}}, "PBEsol": {"mean_conductivity_at_300_K_without_free_carriers_W_per_m_K": {"pure": 127, "1e17 per cm³": 127, "1e18 per cm³": 121, "1e19 per cm³": 97.1, "1e20 per cm³": 50.3, "1e21 per cm³": 15.8}, "defects_per_cm3_that_lower_it_by": {"a tenth": 2.5e+18, "half": 5.3e+19}, "with_1e20_defects_per_cm3": {"fall_at_300_K_percent": 61, "added_thermal_resistivity_at_300_K_m_K_per_kW": 12, "conductivity_at_300_K_with_part_of_the_scattering_W_per_m_K": {"the change of mass alone": 78.8, "the change of the bonds alone": 58.6}, "other_conductivities_W_per_m_K": {"at 200 K": {"pure": 231, "with_defects": 68.9}, "at 400 K": {"pure": 87.3, "with_defects": 40.4}, "at 600 K": {"pure": 52.9, "with_defects": 29.3}, "with boundaries that limit free paths to 20 nm, at 300 K": {"pure": 15.3, "with_defects": 11.1}, "with boundaries that limit free paths to 100 nm, at 300 K": {"pure": 36.2, "with_defects": 18.8}, "with boundaries that limit free paths to 1000 nm, at 300 K": {"pure": 73.1, "with_defects": 27.2}}, "below_which_half_of_the_heat_is_carried_by_relaxation_times_at_300_K": {"frequency_THz": {"pure": 2.6}, "free_path_nm": {"pure": 540}}, "mean_scattering_rates_of_phonons_at_300_K_per_ns": {"1 THz": {"by_their_mass_alone": 0.12, "in_the_pure_crystal": 1.1}, "1.5 THz": {"by_their_mass_alone": 0.8, "in_the_pure_crystal": 2.8}, "2 THz": {"in_the_pure_crystal": 6.3}, "3 THz": {"in_the_pure_crystal": 21}, "4 THz": {"by_their_mass_alone": 53, "in_the_pure_crystal": 66}, "6 THz": {"by_their_mass_alone": 37, "in_the_pure_crystal": 84}}}, "lowest_resonance": {"frequency_THz": 2.2}, "the_guest's_neighbours": [{"to": "4 Si", "distance_Å": 2.7, "stretching_constant_eV_per_Å2": 0.1}], "Si's_neighbours_in_the_pure_crystal": [{"to": "4 Si", "distance_Å": 2.35, "stretching_constant_eV_per_Å2": 7.7}], "principal_stiffnesses_against_moving_that_atom_alone_eV_per_Å2": {"Br": [2.0, 2.0, 2.0], "Si in the pure crystal": [13.1, 13.1, 13.1]}}}, "structure": {"host": {"cell_in_Å": {"r²SCAN": {"a": 5.44}, "HSE06": {"a": 5.432}, "PBEsol": {"a": 5.436}}, "sites_in_r²SCAN": [["Si", "8a", 0.125, 0.125, 0.125]], "origin_choice": 2, "starting_structure": "a measured one from the Crystallography Open Database"}, "the_guest's_place_in_r²SCAN_as_fractions_of_the_cell": [0.125, 0.125, 0.125], "nearby_atoms_in_r²SCAN_in_Å_from_the_guest_with_x_along_a_and_y_in_the_plane_of_a_and_b": [["Br", 0.0, 0.0, 0.0], ["Si", 1.57, -1.57, 1.57], ["Si", 1.57, 1.57, -1.57], ["Si", -1.57, 1.57, 1.57], ["Si", -1.57, -1.57, -1.57], ["Si", 0.03, 2.76, 2.76], ["Si", 0.03, -2.76, -2.76], ["Si", -2.76, -2.76, 0.03], ["Si", -2.76, -0.03, 2.76], ["Si", 2.76, 2.76, 0.03], ["Si", 2.76, -0.03, -2.76], ["Si", -0.03, 2.76, -2.76], ["Si", -2.76, 0.03, -2.76], ["Si", -2.76, 2.76, -0.03], ["Si", -0.03, -2.76, 2.76], ["Si", 2.76, -2.76, -0.03], ["Si", 2.76, 0.03, 2.76]]}, "notes": {"on all the methods": ["These values are for this defect alone, spread at random, with no clusters or precipitates. The higher concentrations may be far more than the crystal can dissolve.", "A charged defect comes with free carriers or with other defects that balance its charge, and their own scattering is left out, as is any heat that carriers conduct. For a shallow dopant, the free carriers can scatter more than the dopant does.", "Scattering by the defect's spin, or by its hopping between equivalent distortions, is left out.", "Spin–orbit coupling is left out.", "In r²SCAN, the added resistivity at 1e20 per cm³ changes by 2.6% without the finest mesh of wavevectors, by relaxation times.", "In the small supercell, one k-point leaves a force of up to 0.17 eV/Å in r²SCAN on the structure that was relaxed with several. So the defect feels its periodic images strongly there, and the other methods' differences from r²SCAN are less sure.", "The pure crystal's own force constants and scattering rates were calculated once beforehand, in 83 core-hours, which the runs below leave out.", "VASP prints its BRMIX warning once in a charged cell's first, rough run, since that starts from neutral atoms' density. That one is harmless."], "on r²SCAN": ["Left free, it lost some of the symmetry of r²SCAN's structure in the small supercell, but gained only 8 meV by that. The single k-point lacks that symmetry too and is the likely cause, so it was relaxed again with the symmetry held, and that is the structure used."], "on HSE06": ["Left free, it lost some of the symmetry of r²SCAN's structure in the small supercell, but gained under 1 meV by that. The single k-point lacks that symmetry too and is the likely cause, so it was relaxed again with the symmetry held, and that is the structure used."], "on PBEsol": ["Left free, it lost some of the symmetry of r²SCAN's structure in the small supercell, but gained only 1 meV by that. The single k-point lacks that symmetry too and is the likely cause, so it was relaxed again with the symmetry held, and that is the structure used."]}, "run_times": ["r²SCAN relaxation in VASP, 4 runs (64 to 216 atoms): 676 to 2,604 s each on 32 vCPUs (AMD EPYC, Intel Xeon).", "r²SCAN relaxation in VASP (64 atoms): 74 s on 16 vCPUs (AMD EPYC).", "r²SCAN force constants in VASP (64 atoms): 566 s on 16 vCPUs (AMD EPYC).", "the change in the force constants, and the supercell's stability, 8 runs: 1 to 4 s each on 4 vCPUs (AMD EPYC, Intel Xeon).", "r²SCAN force constants in VASP, 3 runs (216 atoms): 1,560 to 3,485 s each on 32 vCPUs (AMD EPYC, Intel Xeon).", "the change in the force constants, matched between the supercells, 3 runs: 3 s each on 4 vCPUs (AMD EPYC).", "the T-matrix, and the Boltzmann equation in phono3py, 3 runs: 302 to 474 s each on 16 vCPUs (AMD EPYC, Intel Xeon).", "the scattering's phase shifts, for any resonances, 3 runs: 66 to 116 s each on 16 vCPUs (AMD EPYC, Intel Xeon).", "HSE06 relaxation in VASP, 2 runs (64 atoms): 515 to 554 s each on 16 vCPUs (AMD EPYC, Intel Xeon).", "HSE06 single point, with the orbitals' phases, in VASP (64 atoms): 344 s on 16 vCPUs (Intel Xeon).", "HSE06 force constants in VASP, 2 runs (64 atoms): 987 to 1,317 s each on 16 vCPUs (Intel Xeon).", "PBEsol relaxation in VASP, 2 runs (64 atoms): 70 to 156 s each on 16 vCPUs (AMD EPYC, Intel Xeon).", "PBEsol force constants in VASP (64 atoms): 388 s on 16 vCPUs (AMD EPYC)."]}